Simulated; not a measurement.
{"formula": "K2ZnSb(SH)S3", "space_group": "P-1", "property": "orbital make-up of the electronic states", "method": {"name": "r²SCAN, with Löwdin's projections of the states", "program": "our DFT code", "known_error": "In our tests on 61 crystals, our DFT code and VASP agreed within 0.05 eV on a centre and 1 point on a share nine times in ten, but another choice of orbitals often changes a share by 10 to 60% of itself, and typically moves a centre by 0.1 eV, or by 0.3 for an early metal's d and 0.7 for a metal's p."}, "notes": ["Our DFT code projects the states on free atoms' orbitals, made orthogonal by Löwdin's method, and our own script averages over energy, so counts and shares are approximate.", "A shell's centre is the mean energy of the middle 80% of its filled states, over all its element's atoms, and its marks are the means around their 10% and 90% points. Its count includes its share of the bonds, so a formally empty shell has one too.", "In our tests against measurement (in arXiv:1505.05245 and arXiv:2007.11150), r²SCAN put the d states of Zn and Cd 1.6 to 3.2 eV too high.", "Energies are from the valence-band top, and states are counted down to −12 eV, or −17 for K 3p, Zn 3d, Sb 5s, Sb 5p and S 3p. A shell may have gaps between its marks, so its centre is a mean and needn't be a level. Weight in a distant band can pull a mark far out, and the centre too.", "The shares of the highest filled and the lowest empty state are means over any states that are degenerate with them. Those within 0.3 eV can differ, since a flatter band nearby can outweigh that state.", "The rest of the states lies in shells that aren't named, such as most elements' outer s, or in no orbital, as between the atoms. Most metals' empty p shells aren't projected on, so their neighbours' counts and shares take in part of that weight.", "These states are calculated without spin–orbit coupling, which would split Sb 5p.", "The remaining notes are on the crystal's structure and ground state.", "The gap in r²SCAN is typically 20 to 30% too narrow, by our tests."], "values": {"filled_shells": {"K 3p": {"electrons_per_atom": 6.0, "centre_eV": -12.98, "lower_mark_eV": -13.2, "upper_mark_eV": -12.7}, "Zn 3d": {"electrons_per_atom": 10.0, "centre_eV": -5.71, "lower_mark_eV": -5.9, "upper_mark_eV": -5.1}, "Sb 5s": {"electrons_per_atom": 1.7, "centre_eV": -8.07, "lower_mark_eV": -13.1, "upper_mark_eV": -1.4}, "Sb 5p": {"electrons_per_atom": 2.6, "centre_eV": null, "lower_mark_eV": null, "upper_mark_eV": -0.7}, "H 1s": {"electrons_per_atom": 0.5, "centre_eV": -4.64, "lower_mark_eV": -5.9, "upper_mark_eV": -3.5}, "S 3p": {"electrons_per_atom": 5.0, "centre_eV": -1.75, "lower_mark_eV": -4.7, "upper_mark_eV": -0.3}}, "shares_within_0.3_eV_of_the_valence_band_top_percent": {"S 3p": 84, "Sb 5p": 7, "Sb 5s": 4, "Zn 3d": 2, "the rest": 3}, "shares_within_0.3_eV_of_the_conduction_band_bottom_percent": {"Sb 5p": 47, "S 3p": 27, "Sb 5s": 2, "H 1s": 1, "the rest": 23}, "shares_of_the_highest_filled_state_percent": {"S 3p": 81, "Sb 5p": 8, "Sb 5s": 7, "Zn 3d": 2, "the rest": 2}, "shares_of_the_lowest_empty_state_percent": {"Sb 5p": 47, "S 3p": 24, "Sb 5s": 3, "the rest": 25}}, "structure": {"cell": {"a": 7.101, "b": 7.383, "c": 8.703, "alpha": 78.2, "beta": 89.04, "gamma": 86.51}, "sites": [["K", "2i", 0.205, 0.154, 0.0563], ["K", "2i", 0.268, 0.8866, 0.5828], ["Zn", "2i", 0.2617, 0.6241, 0.2147], ["Sb", "2i", 0.2523, 0.395, 0.6188], ["H", "2i", 0.4009, 0.6319, 0.9069], ["S", "2i", 0.0062, 0.8049, 0.2948], ["S", "2i", 0.2192, 0.6129, 0.9501], ["S", "2i", 0.3041, 0.3216, 0.3589], ["S", "2i", 0.4956, 0.1804, 0.7573]], "relaxed_in": "r²SCAN", "starting_structure": "a calculated one from the Open Quantum Materials Database"}, "ground_state": {"method": "r²SCAN", "program": "our DFT code", "energy_above_hull_meV_per_atom": 0, "magnetic_order": "none"}, "notes_on_the_results": {"notes": ["Part of Sb 5p lies far down, among the s bands, which pull its lower mark down to −11.5 eV, and can pull its centre too, which comes out at −3.63 eV, so neither is given as a value.", "The highest energy at which K 3p holds most of the states is −12.66 eV, with no empty range between that and the next filled states."]}, "run_times": {"this_property": ["Our DFT code, r²SCAN single point with density of states (18 atoms, 48 k-points, 448-point k-mesh for the density of states): 59 s on 16 vCPUs (AMD EPYC)."]}}